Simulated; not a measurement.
{"formula": "YMoB3", "space_group": "P2_1/m", "property": "plasma frequency and Fermi velocity", "method": {"name": "r²SCAN", "program": "The DFT code and BoltzTraP2 26.3.1", "known_error": "In our tests on 28 metals, its plasma frequencies missed the measured ones by 13% in the median and were mostly too high, most of all in the magnets Fe and FeSn, at 1.7 and 2.6 times the measured."}, "notes": ["BoltzTraP2 interpolated the bands from 1260 irreducible k-points. The sums over the Fermi surface are at 300 K, without spin–orbit coupling. The plasma frequency is Drude's, unscreened. All electrons are taken to have one mean free path λ, which isn't calculated. Correlations that make electrons heavier are left out."], "structure": {"cell": {"a": 5.433, "b": 3.162, "c": 6.852, "beta": 102.14}, "sites": [["Y", "2e", 0.1744, 0.25, 0.2096], ["Mo", "2e", 0.3123, 0.25, 0.7196], ["B", "2e", 0.581, 0.25, 0.0252], ["B", "2e", 0.5876, 0.25, 0.5039], ["B", "2e", 0.9163, 0.25, 0.5064]], "relaxed_in": "r²SCAN", "starting_structure": "a calculated one, made by putting other elements into a structure from the Materials Project or the Crystallography Open Database and relaxing it with the learned potential PET-OMat"}, "values": {"plasma_frequency_eV": 3.39, "rms_fermi_velocity_1e5_m_per_s": 5.1, "resistivity_times_mean_free_path_1e-16_ohm_m2": 22.9, "lowest_plasma_frequency_eV": 3.0, "highest_plasma_frequency_eV": 3.93, "resistivity_times_mean_free_path_along_best_axis_1e-16_ohm_m2": 18.0, "resistivity_times_mean_free_path_along_worst_axis_1e-16_ohm_m2": 27.1}, "ground_state": {"method": "r²SCAN", "program": "dft", "energy_above_hull_meV_per_atom": 0, "magnetic_order": "none"}, "notes_on_the_results": {"notes": ["The plasma frequency is 3.93 eV at 6° from [101], 3.18 at 20° from [10−1] and 3.00 along b, with a root mean square of 3.39. On their own k-mesh, these sums have 0.19 states per eV and atom at the Fermi level.", "The resistivity times λ is 18.0 × 10⁻¹⁶ Ω m² at 6° from [101], 25.7 at 19° from [10−1] and 27.1 along b, with a harmonic mean of 22.9."]}, "run_times": {"this_property": ["r²SCAN single point with band energies, 5 runs (10 atoms, 378 k-points): from 9 s (bands at 171 k-points) to 15 s (bands at 1,260 k-points) on 16 vCPUs (AMD EPYC), summing to 58 s.", "BoltzTraP2, band interpolation and Boltzmann transport, 3 runs (10 atoms, 4 bands): from 4 s (171 irreducible k-points) to 8 s (1,260 irreducible k-points) on 4 vCPUs (Intel Xeon), summing to 16 s.", "Together these used 17 vCPU-minutes."]}}